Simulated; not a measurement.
{"formula": "Sr2LaTa3O11", "space_group": "Immm", "property": "large polarons", "method": {"name": "r²SCAN, by Fröhlich's model and Feynman's solution of it, from the band masses, the Born charges and the vibrations at Γ", "program": "dft", "known_error": "In our tests on six simple semiconductors and halides, the electrons' coupling lay within 20% of the value that follows from measurements in five (listed by Devreese, arXiv:cond-mat/0004497) and was half of it in CuCl (whose measured phonon we took from memory), and holes, edges of d or f bands and compounds of Pb, Bi or Po weren't tested."}, "notes": ["The values leave out spin–orbit coupling.", "The remaining notes are on the crystal's structure and ground state.", "In a wide-gap oxide of Ti, V, Nb, Ta, Mo or W, the gap in r²SCAN is typically 0 to 15% below the measured edge of absorption, by our tests."], "caution": "Some of these results are doubtful; see the notes after them.", "values": {"electron_frohlich_coupling": null, "electron_polaron_binding_meV": null, "electron_polaron_mass_m_e": null, "hole_frohlich_coupling": null, "hole_polaron_binding_meV": null, "hole_polaron_mass_m_e": null, "mean_longitudinal_polar_phonon_meV": null}, "structure": {"cell": {"a": 3.956, "b": 5.705, "c": 21.598}, "sites": [["Sr", "4i", 0, 0, 0.2962], ["La", "2b", 0, 0.5, 0.5], ["Ta", "2d", 0.5, 0, 0.5], ["Ta", "4i", 0, 0, 0.1356], ["O", "2c", 0.5, 0.5, 0], ["O", "4j", 0.5, 0, 0.1207], ["O", "8l", 0, 0.2366, 0.0596], ["O", "8l", 0, 0.2376, 0.1948]], "relaxed_in": "r²SCAN", "starting_structure": "a calculated one from the Materials Project"}, "ground_state": {"method": "r²SCAN", "program": "dft", "energy_above_hull_meV_per_atom": 24, "magnetic_order": "none"}, "notes_on_the_results": {"notes": ["A vibration at Γ is imaginary, at 44i cm⁻¹, so the crystal would distort. That vibration's kinetic energy is 54% O and 43% La. The model can't be solved with that vibration. ε∞, which doesn't depend on the vibrations, is 4.18."]}, "run_times": {"this_property": ["r²SCAN DFPT Γ-point phonons, permittivity and Born charges with their ground state (17 atoms, 40 k-points, further k-points of its own for the field's response): 42 s on 16 vCPUs (AMD EPYC).", "r²SCAN single point with band energies, 2 runs (17 atoms, 40 k-points, bands at 56 k-points): 7 to 8 s each on 16 vCPUs (AMD EPYC).", "r²SCAN single point with band energies, 6 runs (17 atoms, 40 k-points): from 11 s (bands at 13 k-points) to 14 s (bands at 20 k-points) on 4 vCPUs (AMD EPYC), summing to 73 s.", "Together these used 20 vCPU-minutes."]}}